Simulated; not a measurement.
{"formula": "Sc8Fe2Ag", "space_group": "Imm2", "property": "a calculation that gave no result", "of": {"calculation": "magnetocrystalline anisotropy", "settings": {"functional": "r2SCAN", "self-consistent": false}}, "method": {"name": "magnetocrystalline anisotropy, for the crystal as relaxed in r²SCAN", "program": "dft"}, "notes": ["The remaining notes are on the crystal's structure and ground state.", "r²SCAN puts the magnetic metals Cr, Fe and Co too low in energy beside many of their compounds, so one that has been made can seem unstable, most of all where that element is among its competing phases.", "r²SCAN can give a metal moments that are too large, or that the real one lacks, and can choose the wrong order."], "structure": {"cell": {"a": 4.825, "b": 14.583, "c": 6.523}, "sites": [["Sc", "2a", 0, 0, 0], ["Sc", "2b", 0, 0.5, 0.2117], ["Sc", "4d", 0, 0.1619, 0.6269], ["Sc", "4d", 0, 0.2098, 0.0974], ["Sc", "4d", 0, 0.3876, 0.7822], ["Fe", "4d", 0, 0.3335, 0.4026], ["Ag", "2a", 0, 0, 0.4154]], "relaxed_in": "r²SCAN", "starting_structure": "a calculated one from the Alexandria database"}, "ground_state": {"method": "r²SCAN", "program": "dft", "energy_above_hull_meV_per_atom": 82, "magnetic_order": "antiferromagnetic"}, "notes_on_the_results": {"notes": ["The anisotropy is not settled, since the spins' response to spin–orbit coupling comes out unstable. An unstable response may be the method's fault, or the calculated collinear order may be no minimum."]}, "run_times": {"this_calculation": ["r²SCAN single point with force-theorem magnetic anisotropy, stopped by an error, 3 runs (11 atoms, 243 k-points, spin-polarised): 2.9 to 5.2 min each on 16 vCPUs (AMD EPYC), summing to 12 min."]}}